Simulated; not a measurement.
{"formula": "VO(PO4)", "space_group": "P4/n", "property": "Bader charges", "method": {"name": "r²SCAN+rVV10, with Bader's analysis of the density", "program": "our DFT code", "known_error": "In our tests on over 100 crystals, our DFT code's and VASP's mean charges of an element differed by 0.01 e in the median, and by about 0.3 e at most, in perchlorates, where our DFT code's match a calculation with all the electrons."}, "notes": ["Sites are numbered by element in the order of the structure's list, and are given only where an element's atoms differ by 0.05 e or more.", "A Bader charge is not an oxidation state: in a salt it's usually smaller, and in an alloy it also counts how the atoms share the space.", "Our own script averages the atoms' charges, and gives any maximum of the density on a bond between two like atoms of a non-metal or metalloid to those atoms.", "The remaining notes are on the crystal's structure and ground state.", "In our tests on thirteen oxides of pentavalent V, the gap in r²SCAN was from 13% narrower than the measured one to 30% wider, and more often wider."], "structure": {"origin_choice": 2, "cell": {"a": 6.006, "c": 4.243}, "sites": [["V", "2c", 0.25, 0.25, 0.2958], ["P", "2a", 0.25, 0.75, 0], ["O", "2c", 0.25, 0.25, 0.6671], ["O", "8g", 0.05, 0.6961, 0.7903]], "relaxed_in": "r²SCAN+rVV10", "starting_structure": "a calculated one from the Materials Project"}, "values": {"mean_charges_e": {"V": 2.38, "P": 3.92, "O": -1.26}, "charges_of_unlike_sites_e": {"O1": -0.72, "O2": -1.4}, "mean_basin_volumes_Å3": {"V": 6.6, "P": 2.7, "O": 13.4}}, "ground_state": {"method": "r²SCAN+rVV10", "program": "our DFT code", "energy_above_hull_meV_per_atom": 0, "magnetic_order": "none"}, "run_times": {"this_property": ["Our DFT code, r²SCAN+rVV10 single point with Bader charges (14 atoms, 216 k-points): 30 s on 4 vCPUs (AMD EPYC)."]}}